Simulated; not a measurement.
{"formula": "Ti2Co2In", "space_group": "Cmmm", "property": "Bader charges", "method": {"name": "r²SCAN, with Bader's analysis of the density", "program": "our DFT code", "known_error": "In our tests on over 100 crystals, our DFT code's and VASP's mean charges of an element differed by 0.01 e in the median, and by about 0.3 e at most, in perchlorates, where our DFT code's match a calculation with all the electrons."}, "notes": ["A Bader charge is not an oxidation state: in a salt it's usually smaller, and in an alloy it also counts how the atoms share the space.", "Our own script averages the atoms' charges, and gives any maximum of the density on a bond between two like atoms of a non-metal or metalloid to those atoms.", "Electrons between the atoms, as in an electride, count as an atom's unless the density has a maximum there.", "The remaining notes are on the crystal's structure and ground state.", "r²SCAN puts the magnetic metals Cr, Fe and Co too low in energy beside many of their compounds, so one that has been made can seem unstable, most of all where that element is among its competing phases.", "r²SCAN can give a metal moments that are too large, or that the real one lacks, and can choose the wrong order."], "caution": "The crystal's structure or ground state is in some doubt; see the notes after the results.", "structure": {"cell": {"a": 3.879, "b": 13.448, "c": 2.966}, "sites": [["Ti", "4i", 0, 0.1562, 0], ["Co", "4j", 0, 0.3098, 0.5], ["In", "2c", 0.5, 0, 0.5]], "relaxed_in": "r²SCAN", "starting_structure": "a calculated one from the Alexandria database"}, "values": {"mean_charges_e": {"Ti": 1.3, "Co": -1.13, "In": -0.34}, "mean_basin_volumes_Å3": {"Ti": 10.8, "Co": 15.5, "In": 24.7}}, "ground_state": {"method": "r²SCAN", "program": "our DFT code", "energy_above_hull_meV_per_atom": 118, "magnetic_order": "antiferromagnetic"}, "notes_on_the_results": {"notes": ["The remaining notes are on the crystal's structure and ground state.", "Another structure of this formula, one built by analogy with a form of Ti₂Ni₂In, in space group P4/mbm, lies 23 meV per atom below the crystal."]}, "run_times": {"this_property": ["Our DFT code, r²SCAN single point with Bader charges (10 atoms, 576 k-points, spin-polarised): 65 s on 16 vCPUs (AMD EPYC)."]}}